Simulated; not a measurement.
{"formula": "Cr3Ir", "space_group": "Pm-3n", "property": "relaxed structure and ground state", "method": {"name": "rev-vdW-DF2", "program": "VASP 6.6.1", "in_general": "The crystal is relaxed with density functional theory in VASP, a plane-wave PAW code, using rev-vdW-DF2, a nonlocal van der Waals functional, with spin. DFT starts from a learned potential's guess (PET-MAD or PET-OMat) where that lies near the starting structure, and from the starting structure too where the guess goes far. A few collinear magnetic orders are tried wherever a moment survives, and the relaxation keeps the starting symmetry unless such an order lowers it. All this is at 0 K, for perfectly ordered crystals, without zero-point energy, spin–orbit coupling or a Hubbard U. VASP gives the energies, forces and stresses, and our own optimiser moves the atoms and the cell, with the stress corrected for the finite cutoff.", "caveats": ["This functional's exchange is a GGA's, which makes a magnetic insulator's gap far too narrow, or closes it. In our test rev-vdW-DF2 gave NiCl₂ 1.0 eV, where HSE06 gave 4.2."]}, "notes": ["This functional's exchange is a GGA's, which makes a magnetic insulator's gap far too narrow, or closes it. In our test rev-vdW-DF2 gave NiCl₂ 1.0 eV, where HSE06 gave 4.2."], "structure": {"cell": {"a": 4.635}, "sites": [["Cr", "6c", 0.25, 0, 0.5], ["Ir", "2a", 0, 0, 0]], "relaxed_in": "rev-vdW-DF2", "starting_structure": "a measured one from the Crystallography Open Database", "before_relaxation": {"space_group": "Pm-3n", "cell": {"a": 4.685}, "sites": [["Cr", "6c", 0.25, 0, 0.5], ["Ir", "2a", 0, 0, 0]]}}, "values": {"volume_Å3_per_atom": 12.44, "density_g_per_cm3": 11.62, "formation_energy_eV_per_atom": -0.065, "band_gap_eV": 0.0, "magnetic_order": "antiferromagnetic", "net_spin_moment_μB_per_formula_unit": 0.0, "largest_atomic_spin_moment_μB": 0.82}, "measured": ["Measured at an unlisted temperature: a = 4.685 Å (Flükiger et al., Journal of Physics and Chemistry of Solids 32, 459, 1971; COD 1524369). The relaxed volume is 3.2% smaller."], "notes_on_the_results": {"notes": ["Relaxed Cr₃Ir: space group Pm-3n, 8 atoms in the primitive cell, 12.44 Å³ per atom, 11.62 g/cm³", "Neighbours: Cr has 10 Cr (2 at 2.32 and 8 at 2.84 Å) and 4 Ir at 2.59 Å. Ir has 12 Cr at 2.59 Å [icosahedron].", "Formation energy: −0.065 eV per atom, from antiferromagnetic bcc Cr (space group Im-3m) and fcc Ir (space group Fm-3m).", "Magnetism: antiferromagnetic, with no net moment. Spins are opposed in all of the Cr–Cr pairs at 2.32 Å and in half at 2.84 Å. The spins form alternating (111) layers, 1.3 Å apart. The moments within atomic spheres, whose radii are about 0.4 of each atom's shortest bond and so grow with it, are Cr ±0.82 μB. DFT often gives a metal weak moments that the real one lacks, so these may not be real.", "This is the lowest state found from 18 collinear starts. On the structure relaxed from parallel spins, rougher runs with fewer k-points give the states these energies in meV per Cr, by the share of Cr–Cr pairs that are opposed: this order (all at 2.31 Å, half at 2.83 Å and none at 4.62 Å), −1.3; no moments, 0; all at 2.31 Å and 2/3 at 4.62 Å (0.4 μB on only 1/3 of the Cr), +0.5; 2/3 at 2.31 Å, 1/3 at 2.83 Å and 2/3 at 4.62 Å (0.2 to 0.7 μB on Cr), +1.7. With each relaxed and with the full k-points, this state lies 4.8 meV per Cr below the state without moments.", "This order strains the crystal by up to 0.6%, which is averaged out in the structure above.", "Band gap (rev-vdW-DF2): none, so it is a metal. The density of states at the Fermi level, averaged over about 0.1 eV, is 1.24 per eV per atom."]}, "run_times": {"this_calculation": ["VASP, rev-vdW-DF2 single point, 16 runs (8 atoms): from 34 s (256 k-points, light settings) to 10 min (500 k-points, spin-polarised) on 16 vCPUs, summing to 44 min.", "VASP, rev-vdW-DF2 single point, 7 runs (16 atoms, 128 k-points, spin-polarised, light settings): 3.7 to 9.9 min each on 32 vCPUs, summing to 49 min.", "The learned potential PET-OMat, finite-difference Hessian to precondition DFT's relaxation, 8 runs (8 atoms): 7 to 10 s each on 4 vCPUs, summing to 64 s.", "VASP, rev-vdW-DF2 relaxation, 8 runs (8 atoms): from 89 s (256 k-points, 3 steps) to 91 min (256 k-points, spin-polarised, 3 steps) on 16 vCPUs, summing to 2.2 h.", "VASP, rev-vdW-DF2 single point with band energies, 3 runs (8 atoms, 500 k-points, bands at 125 k-points, spin-polarised): 4.5 to 8.5 min each on 16 vCPUs, summing to 20 min.", "Together these used 79 vCPU-hours."]}}